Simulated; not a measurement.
{"formula": "HfVTe4", "space_group": "P2/m", "property": "one free layer's structure and bands, and the energy to peel it off the crystal", "method": {"name": "r²SCAN+rVV10", "program": "dft", "known_error": "Layers with moments or a Hubbard U are all but untested against measurement, and in our tests of r²SCAN+rVV10 on others its exfoliation energies lay within the wide scatter of measurements for three crystals and 35% under the one measurement for a fourth, and of gapless layers only graphene has been compared, whose work function it put 0.3 eV too low."}, "notes": ["The layer's values leave out spin–orbit coupling.", "The free layer keeps the order of spins that it has within the crystal, and no other was tried.", "r²SCAN can give a metal moments that the real one lacks, so the layer's may be false, and so may the bands that it has with them.", "The shortest contact between the crystal's layers is Te–Te.", "The layer was relaxed with about 14 Å of vacuum between its images, keeping its symmetry, and wasn't tested for distortions or unstable vibrations. Its cell is converged to about 0.3% by its stress, with any steps made between relaxations in fixed cells.", "The space group and the ground state are the bulk crystal's, as are the sizes of the errors in the later notes, though their warnings about the method hold for the layer too.", "The remaining notes are on the crystal's structure and ground state.", "r²SCAN+rVV10 can give a metal moments that are too large, or that the real one lacks, and can choose the wrong order."], "values": {"exfoliation_energy_meV_per_Å2": 22.2, "exfoliation_energy_meV_per_atom": 94, "layer_band_gap_eV": 0.0, "layer_states_at_fermi_level_per_eV_per_atom": 0.34, "layer_work_function_eV": 5.22, "layer_magnetic_order": "ferromagnetic", "layer_net_moment_μB_per_formula_unit": 1.5, "layer_thickness_between_outermost_nuclei_Å": 3.57, "layer_strain_when_freed_percent": {"least": -1.0, "greatest": -0.6}, "layer_spacing_in_the_crystal_Å": 6.64, "shortest_contact_between_layers_Å": 3.87}, "structure": {"free_layer": {"layer_group_in_its_standard_setting": "p2/m11", "cell": {"a": 3.791, "b": 6.602, "gamma": 90.0}, "columns": ["element", "x", "y", "height_Å", "moment_within_its_sphere_μB"], "atoms": [["Hf", 0.0, 0.0, 0.0, 0.03], ["V", 0.5, 0.5, 0.0, 1.73], ["Te", 0.5, 0.8255, -1.785, -0.05], ["Te", 0.0, 0.3454, -1.713, -0.11], ["Te", 0.0, 0.6546, 1.713, -0.11], ["Te", 0.5, 0.1745, 1.785, -0.05]], "relaxed_in": "r²SCAN+rVV10"}, "bulk_crystal": {"cell": {"a": 6.67, "b": 3.813, "c": 6.641, "beta": 90.1}, "sites": [["Hf", "1a", 0, 0, 0], ["V", "1e", 0.5, 0.5, 0], ["Te", "2m", 0.3444, 0, 0.7459], ["Te", "2n", 0.1754, 0.5, 0.2656]], "relaxed_in": "r²SCAN+rVV10", "starting_structure": "a calculated one, made by putting other elements into a structure from the Materials Project or the Crystallography Open Database and relaxing it with the learned potential PET-OMat"}}, "ground_state": {"method": "r²SCAN+rVV10", "program": "dft", "energy_above_hull_meV_per_atom": 66, "magnetic_order": "ferromagnetic"}, "run_times": {"this_property": ["r²SCAN+rVV10 single point, 12 runs (6 atoms, spin-polarised): from 15 s (135 k-points, cell with vacuum) to 80 s (1,350 k-points) on 16 vCPUs (AMD EPYC), summing to 10 min.", "r²SCAN+rVV10 relaxation in a fixed cell, 4 runs (6 atoms, 135 k-points, spin-polarised, cell with vacuum, 5 steps): 21 to 27 s each on 16 vCPUs, summing to 92 s.", "r²SCAN+rVV10 single point with band energies (6 atoms, 135 k-points, bands at 162 k-points, spin-polarised, cell with vacuum): 32 s on 16 vCPUs (AMD EPYC).", "Together these used 3.3 vCPU-hours."]}}